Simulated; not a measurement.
{"material": "amorphous Ti₃₅Te₆₅ oxide", "family": "optical oxide films and glasses", "design": {"base": "Te", "second": "Ti", "second_percent": 35, "third": null, "third_percent": 0, "fourth": null, "fourth_percent": 0}, "nominal_atomic_percent": {"O": 66.67, "Te": 21.67, "Ti": 11.67}, "method": "One cell of this glass, which learned potentials quenched from the melt and DFT then relaxed. One cell's values scatter about the glass's. Springs kept the hot anions from pairing. So fast a quench leaves more disorder than a real glass has, and the composition may really crystallise or unmix. VASP then calculated the cells in r²SCAN+rVV10 at one k-point, without spin. A cell counts as relaxed if no force is over 0.15 eV/Å. A learned potential proposes how the ions follow a strain or a field, and directions in which it slides are pinned. That can leave one cell's modulus a fifth too high. The moduli are Voigt's averages, an upper bound. Neighbours are counted within 1.32 times the cation's usual distance to its three nearest anions, and their means are over the cations. The mean bond length averages each kind of bond's median. The formation energy is from the elements' crystals and molecules, whose runs had their own cutoff and k-meshes, with no correction. The electrons' responses are plain r²SCAN's. The spectrum is of independent electrons on a finer mesh, with the empty bands raised by HSE06's shift. Tauc's line is fitted where α is 30,000 to 200,000 per cm, and no gap is given where it ends well below the cells' lowest transitions. The index is at 633 nm, from ε∞ in a finite field, with that spectrum's dispersion.", "check_against_measurements": {"summary": "Against measurements on dense films and bulk glasses of oxides and oxynitrides, this method's mean error, and its root-mean-square error in a change, were: density 1% low and 5% (45 cases); Young's modulus 18% low and 21% (29 cases); index 1% high and 3% (34 cases); dielectric constant κ 3% low and 37% (76 cases); Tauc gap 13% low and 23% (31 cases, and 1 with no value). Over amorphous materials of all sorts, they were 1% high and 2% for 50 bond lengths, and 1% high and 13% for 53 coordination numbers. No formation energy or thermal conductivity was compared.", "properties": {"density": {"bar": "met", "least_change_taken_as_resolved": "12%"}, "Young's modulus": {"bar": "missed, with an error in a change of 21% (23% among films), against a bar of 11% and 64% for predicting no change", "least_change_taken_as_resolved": "26%"}, "refractive index": {"bar": "missed, with an error in a change of 4.1% among films, against a bar of 3.5% and 19% for predicting no change", "least_change_taken_as_resolved": "7%"}, "dielectric constant κ": {"bar": "missed, with an error in a change of 37% (45% among films), against a bar of 15% and 90% for predicting no change", "least_change_taken_as_resolved": "57%"}, "Tauc gap": {"bar": "missed, with an error in a change of 23%, against a bar of 9% and 39% for predicting no change", "least_change_taken_as_resolved": "26%"}, "mean bond length": {"bar": "missed, with an error in a change of 2.7% among films, against a bar of 2% and 22% for predicting no change", "least_change_taken_as_resolved": "4%"}, "mean coordination number": {"bar": "missed, with an error in a change of 13% (15% among films), against a bar of 10% and 69% for predicting no change", "least_change_taken_as_resolved": "17%"}}}, "atoms_in_the_cell": {"O": 68, "Te": 22, "Ti": 12}, "density_g_per_cm3": 4.907, "youngs_modulus_gpa": 46.938, "mean_coordination": 4.647, "mean_bond_length_angstrom": 1.954, "formation_energy_ev_per_atom": -1.853, "static_dielectric_constant": 24.169, "refractive_index": 2.212, "tauc_gap_ev": 3.712, "bulk_modulus_gpa": 34.469, "shear_modulus_gpa": 18.436, "electronic_dielectric_constant": 4.607, "hse06_gap_between_levels_at_gamma_ev": 3.904, "failures": [], "structure_from_the_learned_potential": {"cubic_cell_side_angstrom": 11.405, "positions_angstrom": {"O": [[3.251, 4.245, 6.984], [11.205, 3.218, 9.083], [1.678, 10.423, 8.111], [10.608, 0.051, 10.841], [10.266, 1.321, 5.362], [1.482, 1.847, 2.062], [8.665, 4.054, 1.3], [5.296, 9.39, 6.909], [2.067, 6.222, 6.219], [8.45, 6.521, 5.379], [8.929, 7.719, 7.52], [4.736, 11.336, 1.581], [8.428, 0.373, 9.1], [2.339, 9.05, 1.474], [9.346, 3.924, 5.282], [6.886, 5.79, 1.696], [5.044, 9.52, 3.918], [1.837, 5.009, 0.063], [4.944, 2.294, 6.559], [0.615, 3.419, 6.22], [7.353, 8.827, 9.201], [7.506, 1.568, 5.601], [8.615, 1.445, 0.526], [5.207, 0.866, 4.419], [1.808, 1.316, 4.766], [4.13, 7.415, 4.863], [3.301, 2.758, 0.414], [8.59, 9.609, 11.25], [10.534, 8.365, 5.418], [8.91, 4.693, 7.88], [6.34, 7.454, 11.342], [4.844, 2.386, 9.642], [0.786, 10.749, 3.067], [1.246, 9.624, 10.551], [4.764, 9.518, 10.752], [6.576, 11.242, 10.839], [3.264, 10.758, 6.25], [6.526, 9.337, 1.646], [4.586, 5.128, 9.148], [9.567, 10.573, 3.922], [8.98, 2.253, 7.534], [1.602, 1.004, 9.931], [1.551, 6.522, 9.062], [6.504, 3.091, 3.119], [5.302, 6.25, 6.833], [3.753, 2.395, 3.188], [9.924, 5.045, 10.471], [6.823, 7.332, 3.538], [9.335, 6.538, 2.654], [2.398, 3.422, 9.027], [7.258, 4.838, 10.4], [11.145, 5.786, 4.567], [9.185, 2.135, 3.186], [4.324, 11.192, 8.738], [7.358, 0.536, 2.734], [4.415, 4.601, 1.712], [11.109, 0.677, 8.062], [6.439, 3.937, 7.962], [11.4, 8.272, 2.925], [4.221, 4.564, 4.476], [10.259, 9.785, 8.724], [2.035, 6.55, 3.156], [6.199, 2.448, 0.664], [0.466, 7.391, 0.324], [7.078, 10.427, 5.135], [6.648, 4.089, 5.429], [0.52, 10.531, 5.76], [4.246, 7.498, 2.105]], "Te": [[8.408, 5.665, 0.266], [0.022, 6.34, 2.805], [1.595, 0.424, 6.603], [9.37, 0.368, 7.449], [6.229, 5.786, 8.48], [2.362, 0.558, 3.117], [1.474, 4.843, 7.468], [3.02, 8.195, 3.362], [2.78, 3.653, 2.14], [7.879, 5.706, 3.599], [9.201, 8.35, 9.321], [0.562, 9.277, 0.94], [6.112, 8.674, 5.318], [9.308, 3.561, 9.386], [5.041, 3.744, 11.398], [10.91, 2.986, 4.718], [5.898, 0.542, 6.153], [3.568, 9.681, 7.893], [10.117, 6.751, 6.241], [1.254, 2.814, 10.408], [4.676, 0.025, 10.824], [2.137, 6.719, 10.815]], "Ti": [[0.428, 10.976, 9.585], [7.959, 3.542, 6.477], [3.863, 5.778, 5.738], [6.673, 9.214, 10.956], [7.796, 2.457, 1.793], [4.528, 3.302, 8.173], [8.77, 0.029, 10.872], [5.903, 10.807, 2.748], [11.093, 9.77, 4.293], [5.323, 3.025, 4.388], [8.618, 0.728, 4.125], [6.014, 7.522, 1.774]]}}, "structure_relaxed_by_dft": {"cubic_cell_side_angstrom": 11.479, "positions_angstrom": {"O": [[3.26, 4.226, 6.986], [11.292, 3.283, 9.139], [1.636, 10.538, 8.155], [10.673, 0.105, 10.911], [10.334, 1.383, 5.354], [1.572, 1.75, 2.09], [8.653, 4.057, 1.258], [5.23, 9.521, 6.861], [2.116, 6.241, 6.24], [8.503, 6.586, 5.432], [9.029, 7.807, 7.577], [4.797, 11.418, 1.58], [8.469, 0.408, 9.183], [2.365, 9.05, 1.472], [9.408, 3.971, 5.344], [6.932, 5.872, 1.749], [5.12, 9.558, 3.936], [1.841, 5.041, 11.454], [4.998, 2.279, 6.621], [0.617, 3.468, 6.224], [7.42, 8.862, 9.277], [7.573, 1.561, 5.63], [8.632, 1.4, 0.588], [5.276, 0.845, 4.496], [1.792, 1.307, 4.799], [4.163, 7.414, 4.859], [3.319, 2.726, 0.424], [8.636, 9.701, 11.318], [10.577, 8.44, 5.448], [8.96, 4.691, 7.939], [6.423, 7.538, 11.462], [4.862, 2.413, 9.709], [0.864, 10.764, 3.133], [1.301, 9.788, 10.638], [4.808, 9.577, 10.854], [6.595, 11.318, 10.886], [3.181, 10.872, 6.281], [6.587, 9.434, 1.658], [4.637, 5.12, 9.154], [9.663, 10.679, 3.895], [9.041, 2.235, 7.58], [1.593, 1.074, 9.987], [1.563, 6.57, 9.076], [6.524, 3.062, 3.143], [5.359, 6.214, 6.86], [3.781, 2.37, 3.262], [9.919, 5.084, 10.501], [6.939, 7.464, 3.558], [9.398, 6.556, 2.696], [2.428, 3.449, 9.088], [7.227, 4.901, 10.493], [11.216, 5.858, 4.607], [9.201, 2.189, 3.185], [4.319, 11.234, 8.784], [7.4, 0.528, 2.79], [4.423, 4.529, 1.738], [11.14, 0.701, 8.144], [6.505, 3.922, 8.005], [11.471, 8.315, 2.941], [4.301, 4.568, 4.512], [10.272, 9.89, 8.815], [2.038, 6.584, 3.186], [6.215, 2.486, 0.648], [0.507, 7.464, 0.219], [7.131, 10.468, 5.206], [6.709, 4.042, 5.468], [0.431, 10.647, 5.813], [4.299, 7.51, 2.129]], "Te": [[8.414, 5.675, 0.27], [0.014, 6.403, 2.849], [1.527, 0.452, 6.632], [9.412, 0.347, 7.554], [6.289, 5.754, 8.509], [2.411, 0.494, 3.209], [1.508, 4.878, 7.46], [3.058, 8.188, 3.379], [2.807, 3.561, 2.165], [7.927, 5.806, 3.639], [9.267, 8.413, 9.379], [0.618, 9.308, 0.9], [6.154, 8.761, 5.367], [9.395, 3.582, 9.434], [5.021, 3.747, 11.471], [10.965, 3.057, 4.746], [5.978, 0.546, 6.217], [3.511, 9.796, 7.897], [10.168, 6.836, 6.273], [1.273, 2.89, 10.459], [4.709, 11.475, 10.923], [2.169, 6.745, 10.817]], "Ti": [[0.441, 11.125, 9.667], [8.027, 3.52, 6.524], [3.922, 5.785, 5.761], [6.729, 9.291, 11.03], [7.796, 2.464, 1.804], [4.537, 3.31, 8.225], [8.84, 0.038, 10.955], [5.953, 10.875, 2.776], [11.16, 9.839, 4.311], [5.377, 3.016, 4.447], [8.715, 0.769, 4.142], [6.076, 7.619, 1.814]]}}, "run_times": ["melt and quench on the learned potential PET-MAD-S 1.6 (with VASP's single points, to correct its pressure), 6 runs (99 to 102 atoms): 7,966 to 10,055 s each on 4 vCPUs (AMD EPYC).", "r²SCAN+rVV10 relaxation in VASP, 6 runs (99 to 102 atoms): 370 to 1,433 s each on 16 vCPUs (AMD EPYC, Intel Xeon).", "r²SCAN response to a field in VASP, 4 runs (99 to 102 atoms): 951 to 2,099 s each on 16 vCPUs (AMD EPYC, Intel Xeon).", "r²SCAN+rVV10 force constants in VASP, 4 runs (99 to 102 atoms): 541 to 731 s each on 16 vCPUs (AMD EPYC, Intel Xeon).", "r²SCAN+rVV10 elastic constants in VASP, 5 runs (99 to 102 atoms): 797 to 1,343 s each on 16 vCPUs (AMD EPYC, Intel Xeon).", "HSE06 levels in VASP, 4 runs (99 to 102 atoms): 239 to 387 s each on 16 vCPUs (AMD EPYC, Intel Xeon).", "r²SCAN optical spectrum in VASP, 4 runs (99 to 102 atoms): 580 to 904 s each on 16 vCPUs (AMD EPYC, Intel Xeon).", "r²SCAN+rVV10 elastic constants in VASP, with no result: 877 s on 16 vCPUs (AMD EPYC)."]}